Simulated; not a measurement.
{"formula": "La6Mg5Sb", "space_group": "Cmmm", "property": "relaxed structure and formation energy", "method": {"name": "r²SCAN", "program": "dft", "known_error": "On alloys and other crystals with few anions or none in our tests, it missed measured formation enthalpies by 0.05 eV per atom and volumes by 1.5% on average. Its competing phases and elements may have used any of our builds. Put on one zero, their energies agreed within 0.13 meV per atom in nine of ten, but about one magnetic run in fifty ended in another state."}, "notes": ["A learned potential took the relaxation's first steps, and DFT finished it. No distortion of lower symmetry was looked for, except any that an order of spins or orbitals brings, so the crystal may be unstable against one.", "The values with spin–orbit coupling rest on a further run, with no atom moved. All the others leave it out.", "The hull is built from a list of measured and predicted phases of these elements, in the same method. Most of those were relaxed by a learned potential and then loosely by DFT, which in a few left the potential's cell as it was.", "The states at the Fermi level are averaged over about 0.1 eV.", "A label such as La1 counts that element's sites, in the structure's order.", "The formation energy is relative to double hcp La, hcp Mg and rhombohedral Sb.", "Our list of phases has no other structure of this formula, so none was compared."], "structure": {"cell": {"a": 5.64, "b": 17.021, "c": 7.806}, "sites": [["La", "4k", 0, 0, 0.2578], ["La", "8n", 0, 0.3362, 0.2462], ["Mg", "2b", 0.5, 0, 0], ["Mg", "4i", 0, 0.165, 0], ["Mg", "4j", 0, 0.1783, 0.5], ["Sb", "2c", 0.5, 0, 0.5]], "relaxed_in": "r²SCAN", "before_relaxation": {"source": "a calculated one from the Alexandria database", "space_group": "Cmmm", "cell": {"a": 5.615, "b": 16.941, "c": 7.799}, "sites": [["La", "4k", 0, 0, 0.2576], ["La", "8n", 0, 0.3363, 0.2474], ["Mg", "2b", 0.5, 0, 0], ["Mg", "4i", 0, 0.1654, 0], ["Mg", "4j", 0, 0.1771, 0.5], ["Sb", "2c", 0.5, 0, 0.5]]}}, "values": {"formation_energy_eV_per_atom": -0.316, "energy_above_hull_meV_per_atom": 55, "cohesive_energy_eV_per_atom": 3.21, "band_gap_eV": 0.0, "states_at_fermi_level_per_eV_per_atom": 0.78, "unenhanced_sommerfeld_coefficient_mJ_per_K2_per_mol_of_atoms": 1.84, "density_g_per_cm3": 4.77, "volume_Å3_per_atom": 31.23, "magnetic_order": "none", "formation_energy_with_spin_orbit_eV_per_atom": -0.317, "band_gap_with_spin_orbit_eV": 0.0, "states_at_fermi_level_with_spin_orbit_per_eV_per_atom": 0.79, "dimensions_of_bonding": 3, "is_polar": false, "nearest_neighbours_Å": {"La–Mg": 3.34, "La–Sb": 3.4}, "neighbours": {"La1": "2 Sb at 3.40 Å, 6 Mg (2 at 3.45, 2 at 3.46 and 2 at 3.58 Å) and 6 La (1 at 3.78, 4 at 3.97 and 1 at 4.03 Å)", "La2": "7 Mg at 3.34 to 3.49 Å, 1 Sb at 3.42 Å and 6 La at 3.84 to 4.07 Å", "Mg1": "8 La (4 at 3.39 and 4 at 3.46 Å)", "Mg2": "8 La (4 at 3.41, 2 at 3.45 and 2 at 3.49 Å)", "Mg3": "8 La (2 at 3.34, 4 at 3.46 and 2 at 3.58 Å)", "Sb": "8 La (4 at 3.40 and 4 at 3.42 Å)"}, "shortest_distances_of_other_pairs_Å": {"Mg–Mg": 3.73, "Mg–Sb": 3.9}, "lowest_mixture_of_other_formulas": [{"formula": "LaMg", "space_group": "Pm-3m", "share_of_atoms": 0.5, "formation_energy_eV_per_atom": -0.125, "structure_is_from": "the Materials Project"}, {"formula": "LaMg2", "space_group": "Fd-3m", "share_of_atoms": 0.25, "formation_energy_eV_per_atom": -0.15, "structure_is_from": "the Materials Project"}, {"formula": "La2Sb", "space_group": "I4/mmm", "share_of_atoms": 0.25, "formation_energy_eV_per_atom": -1.083, "structure_is_from": "the Materials Project"}], "energy_above_that_mixture_meV_per_atom": 55}, "notes_on_the_results": {"notes": ["The relaxed crystal is itself among the listed phases, one from Alexandria.", "No lower state came from starting with parallel or opposed spins."]}, "run_times": {"relaxation_and_ground_state": ["The learned potential PET-MAD, first guess at the structure, which DFT may not use (12 atoms): 14 s on 4 vCPUs (AMD EPYC).", "r²SCAN single point, 2 runs (12 atoms): 15 s (120 k-points, light settings) and 34 s (24 k-points, spin-polarised) on 4 vCPUs (AMD EPYC).", "r²SCAN single point, 9 runs (12 atoms): from 7 s (240 k-points) to 38 s (120 k-points, spin-polarised, light settings) on 16 vCPUs (AMD EPYC), summing to 2.6 min.", "r²SCAN relaxation (12 atoms, 120 k-points, 6 steps): 17 s on 16 vCPUs (AMD EPYC).", "r²SCAN single point with band energies (12 atoms, 144 k-points, bands at 118 k-points): 29 s on 16 vCPUs (AMD EPYC).", "r²SCAN single point with density of states (12 atoms, 48 k-points, 384-point k-mesh for the density of states): 10 s on 16 vCPUs (AMD EPYC).", "r²SCAN+SOC single point with density of states (12 atoms, 48 k-points, 384-point k-mesh for the density of states): 39 s on 16 vCPUs (AMD EPYC).", "Together these used 72 vCPU-minutes."]}}